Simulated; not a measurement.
{"formula": "BaSb2F12", "space_group": "P-1", "property": "point defect", "of": {"defect": "S on F's site", "site": ["F", "2i", 0.2405, 0.4017, 0.547]}, "method": {"name": "HSE06 supercell at one k-point, with the atoms held where r²SCAN+rVV10 left them after a search in PBEsol, and corrected for its size", "program": "VASP 6.6.1, with our DFT code for the band gap and the permittivities, and pydefect 0.10.1 for the correction", "known_error": "Only two deep acceptors' levels were checked, which were 0.06 and 0.13 eV deeper than measured."}, "notes": ["The remaining notes are on the crystal's structure and ground state.", "The gap of a halide in r²SCAN+rVV10 is typically 25 to 35% too narrow, by our tests."], "caution": "Some of these results are doubtful; see the notes after them.", "structure": {"cell": {"a": 4.916, "b": 4.924, "c": 8.864, "alpha": 101.96, "beta": 91.98, "gamma": 96.94}, "sites": [["Ba", "1a", 0, 0, 0], ["Sb", "2i", 0.4023, 0.3105, 0.7181], ["F", "2i", 0.1253, 0.4637, 0.8501], ["F", "2i", 0.1724, 0.9657, 0.7027], ["F", "2i", 0.2405, 0.4017, 0.547], ["F", "2i", 0.3116, 0.8524, 0.3812], ["F", "2i", 0.3781, 0.336, 0.2176], ["F", "2i", 0.4593, 0.7797, 0.092]], "relaxed_in": "r²SCAN+rVV10", "starting_structure": "a calculated one from the Materials Project"}, "values": {"host_band_gap_eV": 7.38, "stable_charges": [3, 2, 1, 0, -1], "further_charges_may_be_stable": true, "transition_levels": [{"charges": "+3/+2", "above_valence_band_eV": 2.21, "below_conduction_band_eV": 5.17}, {"charges": "+2/+1", "above_valence_band_eV": 2.29, "below_conduction_band_eV": 5.09}, {"charges": "+1/0", "above_valence_band_eV": 3.8, "below_conduction_band_eV": 3.59}, {"charges": "0/-1", "above_valence_band_eV": 5.87, "below_conduction_band_eV": 1.52}]}, "ground_state": {"method": "r²SCAN+rVV10", "program": "our DFT code", "energy_above_hull_meV_per_atom": 0, "magnetic_order": "none"}, "notes_on_the_results": {"notes": ["Charges from +3 to −1 were calculated, in a supercell of 60 atoms whose images lie 9.8 Å apart. There, at one mean-value k-point, away from Γ, VASP relaxed 19 defect structures with PBEsol, and then, with r²SCAN+rVV10, the best at each charge that the defect held. A relaxation stops, often at its first step in the second functional, once it is predicted to gain under 4 meV more in the first or 8 meV in the second, and that gain is counted. One that runs out of steps may have up to 50 meV left. The size correction (after Kumagai and Oba) uses a static permittivity of 5.1 to 6.2 by axis. Of three sites it is on the one that is lowest at a charge of −1, by 0.49 and 0.60 eV in PBEsol. Its other charges were started only there, and on another site its levels may differ. Of the six sites that F has, only three were calculated.", "VASP then ran HSE06 on five of the defect's structures and on the perfect cell, with the atoms held. Those are the states that were stable in r²SCAN or might become so, and the hybrid hasn't tested any other charge. The valence-band top is the perfect cell's highest level, moved by r²SCAN's step from its k-point to the true top, and the gap of 7.4 eV is HSE06's by our DFT code. These values leave out spin–orbit coupling, which hardly changes the ground state's gap.", "As the Fermi level rises through the gap, the defect's charge goes from +3 to +2, then +1, then 0, then −1. (+3/+2) lies 2.21 eV above the valence-band top and 5.17 eV below the conduction-band bottom. (+2/+1) lies 2.29 eV above the valence-band top and 5.09 eV below the conduction-band bottom. (+1/0) lies 3.80 eV above the valence-band top and 3.59 eV below the conduction-band bottom. (0/−1) lies 5.87 eV above the valence-band top and 1.52 eV below the conduction-band bottom.", "Counting from the valence-band top, the study from r²SCAN+rVV10's energies, in the same gap, has (+3/+2) at 2.09 eV; (+2/+1) at 2.14 eV; (+1/0) at 3.85 eV; (0/−1) at 5.79 eV.", "At a charge of −1, it has 2 Sb at 2.29 to 2.77 Å and 1 F at 2.76 Å, where F had 1 Sb at 1.85 Å and 1 F at 2.90 Å, and lies 0.5 Å off the site. At a charge of 0, with one unpaired electron and 89% of the atoms' spin on one S, it has 1 Sb at 2.30 Å and 3 F at 2.63 to 2.79 Å, where F had 1 Sb at 1.85 Å and 2 F at 2.82 to 2.87 Å, and lies 0.4 Å off the site. At a charge of +1, with two unpaired electrons and 85% of the atoms' spin on one S, it has 1 Sb at 2.45 Å and 8 F at 2.51 to 2.95 Å, where F had 1 Sb at 1.85 Å and 5 F at 2.83 to 2.98 Å, and lies 0.5 Å off the site. At a charge of +2, with one unpaired electron and 77% of the atoms' spin on one S, it has 1 F at 1.60 Å, where F had 1 Sb at 1.85 Å (of which 1 Sb is now 2.52 Å away), and lies 0.7 Å off the site, and one F atom has moved 0.8 Å towards the defect's site. At a charge of +3, it has 2 F at 1.59 Å, where F had 1 Sb at 1.85 Å (of which 1 Sb is now 2.79 Å away), and lies 1.0 Å off the site, and 2 F atoms have moved 0.8 to 0.9 Å towards the defect's site.", "At a charge of +2, HSE06 leaves a force of 0.9 eV/Å, net of any in the perfect cell, on an atom, so that state might gain up to some tenths of an eV by relaxing.", "No charge more positive than +3 was calculated, though it may reach one, so a level may be missing. Each charge's spin was chosen at a k-point that splits degenerate levels, and in PBEsol unless another came close there, so a higher one may be the true one. Only the nearest neighbours are listed, so longer bonds may be left out.", "The charge +2 is stable by only 0.04 eV, which is within this method's error, so it may not be stable at all. HSE06 often makes so wide a gap too narrow, by a few tenths of an eV or, in the widest, by over 2 eV, so levels may lie further from one edge or both than is given, and one just inside the true gap may be missed.", "The remaining notes are on the crystal's structure and ground state.", "The crystal's relaxation began in space group P1 with 15 atoms in the primitive cell, and ended within 0.03 Å of the higher symmetry of space group P-1."]}, "run_times": {"this_property": ["Our DFT code, r²SCAN single point (15 atoms, 48 k-points): 14 s on 4 vCPUs (AMD EPYC).", "Our DFT code, r²SCAN single point (15 atoms, 192 k-points): 14 s on 16 vCPUs (AMD EPYC).", "Our DFT code, r²SCAN single point with band energies, 2 runs (15 atoms): 9 s (96 k-points, bands at 4 k-points) and 17 s (48 k-points, bands at 184 k-points) on 16 vCPUs (AMD EPYC).", "Our DFT code, r²SCAN single point with band energies (15 atoms, 48 k-points, bands at 37 k-points): 22 s on 4 vCPUs (AMD EPYC).", "Our DFT code, HSE06 single point with band energies (15 atoms, 24 k-points, bands at 3 k-points): 69 s on 16 vCPUs (AMD EPYC).", "Our DFT code, r²SCAN DFPT Γ-point phonons, permittivity and Born charges with their ground state (15 atoms, 48 k-points, further k-points of its own for the field's response): 32 s on 16 vCPUs (AMD EPYC).", "pydefect, finite-size charge corrections, 24 runs: 2 to 3 s each on 4 vCPUs (AMD EPYC), summing to 64 s.", "Its runs, timed or not, include those on the perfect crystal, and the semilocal search for the defect's structures."]}}